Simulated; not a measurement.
{"formula": "ZnAs", "space_group": "Pbca", "property": "point defect", "of": {"defect": "Si on As's site"}, "method": {"name": "r²SCAN supercell at one k-point, searched from several starting structures in PBEsol, corrected for its size, and set against HSE06's band edges", "program": "VASP 6.6.1, with our DFT code for the band edges and the permittivity, and pydefect 0.10.1 for the correction", "known_error": "Twenty-four acceptors' levels were 0.26 eV from measured ones on average, and mostly too deep; formation energies were 0.5 eV off for Schottky and Frenkel pairs, nearly all in halides, and a like calculation of neutral oxygen vacancies was 0.8 eV off."}, "notes": ["Charges from +1 to −1 were calculated, in a supercell of 64 atoms whose images lie 11.4 Å apart. There, at one mean-value k-point, away from Γ, VASP relaxed eight defect structures with PBEsol, and then, with r²SCAN, the best at each charge that the defect held. A relaxation stops, often at its first step in the second functional, once it is predicted to gain under 4 meV more in the first or 8 meV in the second, and that gain is counted. One that runs out of steps may have up to 50 meV left. The size correction (after Kumagai and Oba) uses a static permittivity of 21 to 25 by axis.", "Only the nearest neighbours are listed, so longer bonds may be left out."], "values": {"host_band_gap_eV": 0.9, "stable_charges": [0, -1], "transition_levels": [{"charges": "0/-1", "above_valence_band_eV": 0.01, "below_conduction_band_eV": 0.9, "kind": "shallow acceptor"}], "formation_energy_with_fermi_level_at_valence_band_top_eV": {"0": 1.43, "-1": 1.43}, "formation_energy_with_fermi_level_in_mid_gap_eV": 0.98, "growth_for_these_energies": {"favours_the_defect": "most", "chemical_potentials_from_elements_at_0_K_eV": {"Si": -0.45, "As": -0.23}, "in_equilibrium_with": ["the phases into which the crystal would decompose, in its place", "solid Zn₃As₂ from the Materials Project", "solid ZnAs₂ from the Materials Project", "solid ZnSiAs₂ from the Materials Project"]}}, "structure": {"cell": {"a": 5.676, "b": 7.24, "c": 7.563}, "sites": [["Zn", "8c", 0.0361, 0.1149, 0.1333], ["As", "8c", 0.1367, 0.5738, 0.8991]], "relaxed_in": "r²SCAN", "starting_structure": "a measured one from the Crystallography Open Database"}, "ground_state": {"method": "r²SCAN", "program": "our DFT code", "energy_above_hull_meV_per_atom": 23, "magnetic_order": "none"}, "notes_on_the_results": {"notes": ["Aligned by the mean electrostatic potential, HSE06's valence-band top lies 0.16 eV below r²SCAN's, and its conduction-band bottom 0.13 eV above r²SCAN's, whose gap is 0.61 eV with the supercell's settings. Unless it is said below, a deep level stays put while those edges move, so its depth changes by that edge's shift.", "The level (0/−1) is shallow: no deeper state of its hole was found by a search that began in PBEsol, and a hydrogen-like model with a calculated band mass of 0.32 free-electron masses binds it by under 0.01 eV.", "At a charge of −1, it has 1 As at 2.38 Å and 4 Zn at 2.39 to 2.52 Å, where As had 1 As at 2.43 Å and 4 Zn at 2.47 to 2.66 Å.", "These energies put the crystal 23 meV per atom above its competing phases of other formulas, which is within the functional's error, so it is taken as level with them, which narrows the chemical potentials' range or fixes them.", "The remaining notes are on the crystal's structure and ground state.", "At its size, the gap in r²SCAN is typically 20 to 40% too narrow, by our tests, and can be under half the real one."]}, "run_times": {"this_property": ["Our DFT code, r²SCAN single point (16 atoms, 36 k-points): 6 s on 4 vCPUs (Intel Xeon 6975P-C).", "Our DFT code, HSE06 single point with band energies (16 atoms, 54 k-points, bands at 7 k-points): 4.7 min on 16 vCPUs (AMD EPYC).", "Our DFT code, r²SCAN single point with band energies (16 atoms, 64 k-points, bands at 4 k-points): 10 s on 4 vCPUs (Intel Xeon 6975P-C).", "Our DFT code, r²SCAN DFPT Γ-point phonons, permittivity and Born charges with their ground state (16 atoms, 72 k-points, 336-point k-mesh for the density and further k-points of its own for the field's response): 9 s on one H100 GPU.", "pydefect, finite-size charge corrections, 7 runs: 2 to 3 s each on 4 vCPUs (AMD EPYC), summing to 18 s.", "Its runs, timed or not, include those on the perfect crystal, and any on an element, but not those behind its hull of competing phases."]}}